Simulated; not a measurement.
{"formula": "Hf3Fe8Zn", "space_group": "R3m", "property": "magnetic moments under pressure", "method": {"name": "r²SCAN, from cells of slightly less and more volume with the shape and atoms relaxed, at 0 K", "program": "dft", "known_error": "In our tests of r²SCAN on three strongly magnetic metals, the net moment's fall with pressure was within 12% of the measured one in two of them, but three times too small in YFe₂, and in 29 crystals whose d ln m/d ln V was 1 or more, another meta-GGA found no magnetic order in half, and typically differed by a factor of two in the rest."}, "notes": ["The values leave out spin–orbit coupling.", "The remaining notes are on the crystal's structure and ground state.", "r²SCAN puts the magnetic metals Cr, Fe and Co too low in energy beside many of their compounds, so one that has been made can seem unstable, most of all where that element is among its competing phases.", "r²SCAN can give a metal moments that are too large, or that the real one lacks, and can choose the wrong order."], "structure": {"cell": {"a": 4.917, "c": 24.064}, "sites": [["Hf", "3a", 0, 0, 0], ["Hf", "3a", 0, 0, 0.1276], ["Hf", "3a", 0, 0, 0.5072], ["Fe", "3a", 0, 0, 0.3152], ["Fe", "3a", 0, 0, 0.815], ["Fe", "9b", 0.1661, 0.8339, 0.3983], ["Fe", "9b", 0.1674, 0.8326, 0.8989], ["Zn", "3a", 0, 0, 0.6297]], "relaxed_in": "r²SCAN", "starting_structure": "a calculated one from the Alexandria database"}, "values": {"log_moment_slope_with_log_volume": 1.14, "hydrostatic_bulk_modulus_GPa": 142}, "ground_state": {"method": "r²SCAN", "program": "dft", "energy_above_hull_meV_per_atom": 42, "magnetic_order": "ferrimagnetic"}, "notes_on_the_results": {"notes": ["With 2% less and more volume (steps of 0.02 in ln V), and the shape and atoms relaxed, in the same magnetic order, the pressure changes by +2.93 and −2.74 GPa, which is a bulk modulus of 142 GPa. Each 1% of volume changes a by 0.33% and c by 0.34%.", "The integral of the spin density's size, which is 1.97 μB per atom, changes by −2.33% when squeezed and by +2.21% when stretched, so d ln m/d ln V is 1.14. The net moment changes by −0.322 and +0.282 μB per formula unit."]}, "run_times": {"this_property": ["r²SCAN relaxation in a fixed cell, 5 runs (12 atoms, 500 k-points, spin-polarised): from 21 s to 1.8 min (both of those: 2 steps) on 16 vCPUs, summing to 5.6 min."]}}